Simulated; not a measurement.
{"formula": "Ta2CS2", "space_group": "R-3m", "property": "band gap", "method": {"name": "HSE06, without phonons or spin–orbit coupling, but for the values that name the coupling", "program": "dft", "known_error": "In our tests HSE06 closed several narrow gaps, of up to 0.3 eV, and an optical one of 0.75 eV. A zero can also be false where the real crystal has a lower symmetry."}, "notes": ["The calculation keeps the crystal's symmetry, so it could miss a gap that needs orbitals or charges to order, or atoms to pair."], "structure": {"cell": {"a": 3.276, "c": 25.737}, "sites": [["Ta", "6c", 0, 0, 0.3792], ["C", "3a", 0, 0, 0], ["S", "6c", 0, 0, 0.2251]], "relaxed_in": "r²SCAN+rVV10", "starting_structure": "a calculated one from the Materials Project"}, "values": {"band_gap_eV": 0.0, "band_gap_with_spin_orbit_eV": 0.0}, "ground_state": {"method": "r²SCAN+rVV10", "program": "dft", "energy_above_hull_meV_per_atom": 15, "band_gap_eV": 0.0, "band_gap_with_spin_orbit_eV": 0.0, "magnetic_order": "none"}, "notes_on_the_results": {"notes": ["When HSE06 is made self-consistent with spin–orbit coupling, there is still no gap.", "The remaining notes are on the crystal's structure and ground state.", "The crystal lies 15 meV per atom above another structure of this formula, one from our own calculations in space group P3m1."]}, "run_times": {"this_property": ["HSE06 single point with band energies (5 atoms, 256 k-points, bands at 6 k-points): 56 s on 16 vCPUs (AMD EPYC).", "HSE06 single point (5 atoms, 256 k-points): 17 s on 16 vCPUs (AMD EPYC).", "r²SCAN+SOC single point with band energies (5 atoms, 432 k-points, with a search for the band edges over many further k-points): 7 s on 16 vCPUs (AMD EPYC).", "HSE06+SOC single point with band energies (5 atoms, 256 k-points, bands at 1 k-point): 99 s on 16 vCPUs (AMD EPYC).", "r²SCAN single point, 2 runs (5 atoms): 4 s (121 k-points) and 10 s (1,250 k-points) on 4 vCPUs (AMD EPYC).", "r²SCAN single point with band energies (5 atoms, 675 k-points, bands at 276 k-points): 12 s on 4 vCPUs (AMD EPYC).", "Together these used 49 vCPU-minutes."]}}